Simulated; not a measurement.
{"material": "amorphous SiO₂/largely crystalline HfO₂ with an oxide layer of 50% Dy and 50% Hg", "family": "dipole layers between amorphous silica and largely crystalline hafnia", "design": {"dopant": "Hg", "codopant": "Dy", "share": 50}, "added_cations_1e14_per_cm2": {"Dy": 3.63, "Hg": 3.63}, "method": "Learned potentials made this structure. NEP89 quenched the two films, and PET-MAD relaxed them, and then, with every mass set to 25 u, melted the middle of the stack at 5000 K, held it at 3200 K for 4.5 ps, cooled it to 1400 K in 9 ps and then to 100 K, and relaxed it. r²SCAN in our DFT code at 500 eV (PAW, Γ point, dipole correction) then relaxed it for up to 12 steps, towards 0.12 eV/Å. Atoms tagged 0 stayed where the potentials put them, and those tagged 2 moved as one body. The undoped stacks' and crystalline oxides' values were calculated beforehand in our DFT code, with the same PAW files. A threshold shift is the vacuum step of a blank, which is the same stack with a layer of HfO₂, less this stack's. The learned potential is poor for open 4f shells, so it melted Y in place of Dy, and only the DFT relaxation tells the two apart. There Dy is trivalent, with its 4f electrons held in the core, so their levels are left out of the gap.", "check_against_measurements": "This method missed its check: for six elements, differences between mean shifts were 0.32 V off, where 0.25 was allowed and predicting no change gives 0.44. That supports a large change's direction, and not its size. The other quantities are unchecked. Measured with Dy alone, in other stacks: about −0.25 V from a 1 nm cap, of which an unknown share reached the interface (Van Elshocht et al., Journal of Vacuum Science and Technology B 27, 209, 2009). No measured shift was compared for Hg.", "limits": "There is no silicon channel, gate metal or fixed charge, and the layer was put at the interface by hand. The potentials have no explicit long-range electrostatics. PET-MAD's energies favour large dipoles more than r²SCAN's do, so it probably exaggerates differences between layers. The slab's free faces can set its gap. The melt's height is fixed by an assumed volume for each oxide, which the added thickness mostly repeats.", "note": "This is one small glass. Its step scatters from glass to glass by 0.6 to 1.2 V, depending on the layer, so only the mean of many is a prediction. A state's shares are as our DFT code divides it among the atoms, and another division would give other shares.", "caution": "Some of these results are doubtful; see the notes after them.", "zero_of_the_shifts": "The blank only adds HfO₂ to HfO₂, which should shift nothing, yet its vacuum step lies 0.26 ± 0.05 V from that of the stack with no layer, for an unknown cause. So the zero of these shifts is unsure by about that much, and those from the blank were mostly more negative than the measured ones.", "r2SCAN": {"vacuum_step_hafnia_less_silica_eV": -1.586, "slab_gap_eV": 2.267, "highest_filled_state_shares": {"O": 0.23, "Si": 0.01, "Hf": 0.01, "Dy": 0.01, "Hg": 0.75}, "lowest_empty_state_shares": {"O": 0.7, "Si": 0.0, "Hf": 0.02, "Dy": 0.03, "Hg": 0.25}, "threshold_shift_V": -0.238, "largest_force_left_eV_per_angstrom": 2.033, "dopants": {"Dy": {"effective_coordination_number": 5.38, "oxygen_bond_angstrom": 2.237, "share_of_its_oxygens_on_Si": 0.35, "share_of_its_oxygens_on_Hf": 0.6}, "Hg": {"effective_coordination_number": 5.18, "oxygen_bond_angstrom": 2.775, "share_of_its_oxygens_on_Si": 0.6, "share_of_its_oxygens_on_Hf": 0.33}}, "Si_O_Si_bridges": 44, "oxygens_on_one_Si": 8, "O_O_bonds": 2}, "structure_from_the_learned_potentials": {"cell_angstrom": [10.5, 10.5, 29.0], "elements": "O Si O O O O O O Si Si O O O Si O O O Si O O Si O O O Si Si O Si Si Si Si O O O O O O Si Si O Si O Si O O O O O Si Si O O O Si O O O Si O O Si O Si O O Si Si O O O O O Hf O O O Hf O O O O O O O O O Hf O Hf O O O O O O O Hf O O O O O Hf O Hf O O O Hf O Hf Hf Hf O O O Hf O Hf Hf O O O Hf Hf O Hf O Hf O O Hf O O O Hf O Hf Hf Hf O Hf O O Dy O Dy Hg Hg O Dy O O O O Dy O O O Hg Hg O", "tags": "110000110001111101010001101100011000100010010101110001001001010101101000212111222211222212122122111221111212222212121111211221222122111112122111111111111111111111", "positions_angstrom": [[2.443, 3.79, 11.021], [0.771, 1.19, 9.231], [7.84, 9.416, 5.612], [8.157, 5.403, 7.401], [1.144, 0.239, 5.858], [3.814, 4.537, 5.599], [6.261, 8.802, 10.351], [6.509, 0.942, 9.749], [5.002, 1.686, 6.134], [2.759, 5.348, 6.562], [5.724, 2.92, 5.388], [3.847, 1.677, 11.597], [4.197, 10.19, 9.888], [3.192, 0.262, 11.07], [7.535, 4.752, 11.523], [0.099, 1.51, 15.17], [7.448, 3.324, 8.909], [9.119, 5.17, 11.267], [1.737, 1.59, 7.98], [2.86, 9.967, 12.468], [8.158, 5.497, 5.773], [0.932, 2.723, 5.66], [3.029, 6.828, 5.98], [9.297, 5.11, 9.663], [9.43, 8.23, 11.657], [9.995, 9.21, 8.664], [9.684, 8.562, 10.081], [0.934, 3.168, 11.406], [6.322, 9.556, 6.178], [4.019, 7.942, 6.596], [8.679, 4.283, 8.451], [5.476, 5.709, 9.872], [9.453, 6.623, 11.819], [1.177, 5.092, 6.46], [6.14, 9.698, 7.796], [0.122, 8.522, 5.616], [10.192, 9.125, 17.943], [4.744, 5.787, 8.458], [5.435, 4.437, 5.843], [9.903, 0.354, 8.714], [6.004, 5.337, 11.38], [5.652, 0.36, 5.517], [0.051, 3.935, 6.238], [4.924, 4.262, 11.998], [9.838, 3.474, 7.633], [4.89, 3.124, 9.772], [8.956, 8.503, 7.652], [1.735, 0.386, 10.296], [3.999, 0.711, 16.327], [6.124, 2.369, 9.04], [4.578, 7.365, 8.032], [5.369, 8.294, 5.764], [9.338, 4.465, 5.284], [6.398, 8.348, 11.931], [8.583, 6.984, 5.373], [2.973, 9.179, 6.505], [0.302, 2.502, 10.041], [1.333, 9.26, 6.462], [5.412, 1.902, 7.679], [3.264, 9.752, 16.339], [9.041, 8.372, 6.03], [6.015, 6.763, 12.115], [1.845, 1.586, 6.361], [7.96, 8.656, 12.2], [5.596, 4.886, 7.405], [3.977, 3.222, 11.126], [5.762, 10.004, 9.396], [3.397, 1.702, 5.951], [10.479, 9.014, 12.509], [3.217, 5.222, 8.144], [0.969, 8.95, 8.019], [6.674, 5.241, 5.144], [6.562, 7.808, 23.43], [9.362, 9.596, 20.184], [0.018, 6.07, 23.803], [0.902, 9.336, 15.185], [8.226, 9.678, 18.414], [9.384, 2.494, 20.282], [2.46, 9.566, 23.85], [5.265, 9.557, 23.799], [2.778, 4.311, 22.026], [0.059, 4.322, 21.84], [4.18, 9.67, 20.158], [6.701, 2.571, 20.075], [2.46, 6.06, 23.844], [8.034, 0.812, 22.039], [6.56, 0.809, 23.426], [7.706, 9.562, 23.856], [0.422, 4.371, 19.674], [0.065, 0.813, 21.843], [7.388, 7.805, 18.232], [0.01, 2.573, 23.794], [2.784, 0.811, 22.035], [9.982, 6.717, 17.866], [5.315, 7.803, 21.841], [8.037, 7.816, 22.045], [2.988, 9.444, 18.495], [4.312, 4.464, 18.176], [4.427, 0.704, 17.958], [5.308, 4.308, 21.833], [2.454, 2.565, 23.845], [10.413, 5.485, 15.036], [5.588, 0.848, 19.717], [3.008, 7.15, 15.234], [0.162, 0.073, 16.567], [0.067, 7.827, 21.85], [1.504, 6.155, 19.953], [8.031, 4.317, 22.033], [3.898, 6.06, 22.317], [7.701, 2.562, 23.845], [9.149, 6.066, 22.329], [1.31, 4.314, 23.423], [3.028, 6.076, 18.464], [5.314, 0.804, 21.838], [1.509, 9.504, 19.973], [5.263, 6.053, 23.795], [5.738, 7.802, 19.729], [7.024, 4.259, 18.159], [0.303, 7.806, 19.536], [8.277, 5.91, 18.536], [5.259, 2.561, 23.792], [9.402, 6.088, 20.219], [1.714, 4.523, 18.083], [1.316, 7.816, 23.433], [1.311, 0.815, 23.428], [4.203, 6.058, 20.204], [3.9, 9.561, 22.322], [7.706, 6.059, 23.854], [9.144, 2.566, 22.32], [6.726, 6.033, 19.959], [0.016, 9.574, 23.814], [3.895, 2.562, 22.315], [4.197, 2.504, 20.113], [4.383, 7.825, 18.272], [6.694, 9.603, 19.9], [8.178, 2.601, 18.686], [2.806, 6.126, 16.201], [6.556, 4.31, 23.421], [0.379, 0.77, 19.734], [9.153, 9.566, 22.334], [2.785, 7.814, 22.038], [5.564, 4.32, 19.706], [1.366, 2.547, 19.822], [9.489, 4.152, 18.284], [3.799, 8.971, 14.292], [9.586, 1.12, 18.157], [0.756, 7.125, 16.042], [7.835, 1.268, 12.701], [7.247, 3.262, 15.129], [1.646, 0.591, 17.996], [0.823, 0.189, 13.376], [8.639, 9.921, 16.268], [5.02, 0.426, 15.07], [1.862, 7.808, 18.053], [10.263, 4.21, 11.879], [2.911, 2.714, 18.198], [1.09, 2.133, 12.582], [3.187, 2.044, 16.113], [7.058, 0.902, 18.172], [6.992, 0.051, 15.372], [0.083, 3.545, 15.081], [5.531, 9.076, 13.044]]}, "structure_after_r2SCAN": {"cell_angstrom": [10.5, 10.5, 29.0], "elements": "O Si O O O O O O Si Si O O O Si O O O Si O O Si O O O Si Si O Si Si Si Si O O O O O O Si Si O Si O Si O O O O O Si Si O O O Si O O O Si O O Si O Si O O Si Si O O O O O Hf O O O Hf O O O O O O O O O Hf O Hf O O O O O O O Hf O O O O O Hf O Hf O O O Hf O Hf Hf Hf O O O Hf O Hf Hf O O O Hf Hf O Hf O Hf O O Hf O O O Hf O Hf Hf Hf O Hf O O Dy O Dy Hg Hg O Dy O O O O Dy O O O Hg Hg O", "tags": "110000110001111101010001101100011000100010010101110001001001010101101000212111222211222212122122111221111212222212121111211221222122111112122111111111111111111111", "positions_angstrom": [[2.464, 3.828, 11.011], [0.78, 1.181, 9.224], [7.84, 9.416, 5.612], [8.157, 5.403, 7.401], [1.144, 0.239, 5.858], [3.814, 4.537, 5.599], [6.452, 8.774, 10.179], [6.546, 0.961, 9.736], [5.002, 1.686, 6.134], [2.759, 5.348, 6.562], [5.724, 2.92, 5.388], [3.892, 1.734, 11.557], [4.273, 10.182, 9.876], [3.269, 0.314, 11.006], [7.565, 4.812, 11.534], [1.28, 1.649, 15.321], [7.448, 3.324, 8.909], [9.153, 5.196, 11.256], [1.737, 1.59, 7.98], [2.979, 10.048, 12.421], [8.158, 5.497, 5.773], [0.932, 2.723, 5.66], [3.029, 6.828, 5.98], [9.31, 5.112, 9.658], [9.547, 8.254, 11.685], [9.995, 9.21, 8.664], [9.78, 8.596, 10.115], [0.969, 3.174, 11.402], [6.322, 9.556, 6.178], [4.019, 7.942, 6.596], [8.679, 4.283, 8.451], [5.496, 5.739, 9.866], [9.527, 6.641, 11.821], [1.177, 5.092, 6.46], [6.14, 9.698, 7.796], [0.122, 8.522, 5.616], [11.773, 9.124, 17.785], [4.744, 5.787, 8.458], [5.435, 4.437, 5.843], [9.903, 0.354, 8.714], [6.04, 5.417, 11.373], [5.652, 0.36, 5.517], [0.051, 3.935, 6.238], [4.945, 4.345, 11.981], [9.838, 3.474, 7.633], [4.909, 3.165, 9.755], [8.956, 8.503, 7.652], [1.792, 0.406, 10.272], [5.423, 0.632, 16.291], [6.13, 2.379, 9.028], [4.578, 7.365, 8.032], [5.369, 8.294, 5.764], [9.338, 4.465, 5.284], [6.54, 8.432, 11.76], [8.583, 6.984, 5.373], [2.973, 9.179, 6.505], [0.312, 2.477, 10.067], [1.333, 9.26, 6.462], [5.412, 1.902, 7.679], [4.567, 9.707, 16.28], [9.041, 8.372, 6.03], [6.105, 6.877, 12.07], [1.845, 1.586, 6.361], [8.076, 8.704, 12.177], [5.596, 4.886, 7.405], [4.01, 3.291, 11.109], [5.83, 10.015, 9.37], [3.397, 1.702, 5.951], [10.597, 8.985, 12.597], [3.217, 5.222, 8.144], [0.969, 8.95, 8.019], [6.674, 5.241, 5.144], [8.1, 7.723, 23.419], [10.907, 9.466, 20.106], [1.556, 5.985, 23.792], [2.099, 9.462, 15.047], [9.734, 9.582, 18.377], [10.91, 2.414, 20.244], [3.998, 9.481, 23.84], [6.803, 9.472, 23.789], [4.316, 4.225, 22.016], [1.597, 4.236, 21.829], [5.724, 9.582, 20.107], [8.215, 2.471, 20.088], [3.998, 5.975, 23.834], [9.572, 0.726, 22.028], [8.098, 0.724, 23.416], [9.244, 9.477, 23.846], [1.878, 4.309, 19.676], [1.603, 0.728, 21.832], [8.849, 7.719, 18.216], [1.548, 2.488, 23.783], [4.322, 0.726, 22.024], [11.383, 6.676, 17.946], [6.853, 7.718, 21.831], [9.575, 7.73, 22.035], [4.51, 9.375, 18.469], [5.773, 4.46, 18.157], [5.889, 0.561, 17.913], [6.846, 4.222, 21.823], [3.992, 2.48, 23.834], [12.757, 5.522, 14.921], [7.102, 0.757, 19.706], [4.094, 7.079, 14.896], [1.717, 0.249, 16.633], [1.605, 7.742, 21.84], [2.982, 6.117, 19.99], [9.569, 4.232, 22.023], [5.436, 5.975, 22.306], [9.239, 2.477, 23.834], [10.687, 5.98, 22.319], [2.849, 4.229, 23.412], [4.488, 5.999, 18.622], [6.852, 0.719, 21.828], [3.038, 9.401, 19.873], [6.801, 5.968, 23.784], [7.232, 7.748, 19.728], [8.474, 4.15, 18.161], [1.785, 7.741, 19.562], [9.697, 5.798, 18.582], [6.797, 2.476, 23.782], [10.907, 5.963, 20.214], [3.18, 4.488, 18.1], [2.854, 7.73, 23.422], [2.849, 0.729, 23.417], [5.697, 5.962, 20.228], [5.438, 9.476, 22.311], [9.244, 5.974, 23.844], [10.682, 2.481, 22.309], [8.197, 5.955, 19.975], [1.554, 9.488, 23.803], [5.433, 2.476, 22.305], [5.724, 2.424, 20.027], [5.838, 7.704, 18.262], [8.232, 9.529, 19.865], [9.659, 2.516, 18.68], [3.614, 5.988, 15.497], [8.094, 4.225, 23.411], [1.904, 0.752, 19.77], [10.691, 9.481, 22.323], [4.323, 7.728, 22.028], [7.042, 4.214, 19.704], [2.874, 2.504, 19.804], [10.96, 4.063, 18.241], [4.202, 9.214, 14.115], [11.085, 1.044, 18.157], [1.888, 7.554, 16.288], [8.308, 1.244, 12.434], [8.84, 3.382, 14.798], [3.16, 0.612, 18.036], [1.094, 0.167, 13.397], [10.12, 9.846, 16.212], [6.5, 0.462, 15.088], [3.365, 7.66, 17.904], [10.299, 4.228, 11.869], [4.396, 2.673, 18.193], [1.174, 2.175, 12.624], [4.536, 1.936, 16.082], [8.554, 0.815, 18.14], [8.396, 0.019, 15.505], [1.763, 3.601, 15.178], [5.635, 9.348, 12.644]]}, "notes_on_the_results": {"known_limit": "Where our DFT code holds a lanthanide's 4f shell in the core, it uses pslibrary's PAW files with an added f projector. That projector was set by agreement with VASP, so a repeat in VASP isn't wholly independent. "}, "run_times": ["melt and quench of 2 cells with the learned potential PET-MAD, 64 runs (162 atoms): 2,277 to 5,205 s each on 4 vCPUs (AMD EPYC, Intel Xeon).", "r²SCAN relaxation in our DFT code, 122 runs (162 atoms): 187 to 1,549 s each on 16 vCPUs (AMD EPYC, Intel Xeon).", "HSE06 single point in our DFT code, 3 runs (162 atoms): 560 to 1,473 s each on 16 vCPUs (AMD EPYC, Intel Xeon)."]}